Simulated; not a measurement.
{"reaction": "[MoCl₃(OH)₂(H₂O)]⁻ + H⁺ + e⁻ ⇌ [MoCl₃(OH)(H₂O)₂]⁻", "what": "Reduction of Mo(IV) with 3 × chloride, at a net charge of −1, to Mo(III), with a proton for each electron", "ligand": {"name": "chloride", "as_a_neutral_molecule": "HCl", "SMILES_without_its_movable_protons,_and_with_its_donors_numbered": "[Cl-:1]"}, "about": "An equilibrium in water at 25 °C and infinite dilution, of the sort that decides what wet etches, cleans and polishes dissolve and keep in solution. A complex here has one central atom, and is given in its lowest form found, with whatever number of bound waters that has. Ions and ligands are crossed to fill series, so many of these species would really precipitate, polymerise or react further, or form too slowly to be seen, and none of that is considered.", "series": ["Reduction of M(IV) with 3 × chloride, at a net charge of −1, to M(III), with a proton for each electron", "Reduction of Mo(IV) with 3 × L, at a net charge of −1, to Mo(III), with a proton for each electron", "Reduction of Mo(IV) with n × chloride, at a net charge of −1, to Mo(III), with a proton for each electron", "Reduction of Mo(IV) with 3 × chloride, at a net charge of q, to Mo(III), with a proton for each electron"], "method": {"solvent": "There are two models of the water, both inside a continuum. The fuller one gives each solute 12 explicit outer waters, beyond any that are bound to its centre. The other has no outer waters. The continuum has no hydrogen bonds, and hydrates small or highly charged ions too weakly, so without outer waters a reaction that neutralises charge is often too favourable by many powers of ten.", "structures": "The learned potential OrbMol-v2, with a cheap continuum and corrections from DFT, searched the number of bound waters, the donors, the protons' places, the shape and the conformation. The lowest forms were then relaxed in B3LYP-D4 by PySCF, in C-PCM water with SMD's radii, with def2-SVP on H to F, def2-TZVP on heavier atoms (less the main groups' f functions), and diffuse functions on N, chalcogens and halogens. They were ranked by their free energy in ωB97M-V, the main method, less 8 kJ/mol for each bound water, which is our estimate of its gain from outer waters. The lowest was given outer waters, as were any close second and any likely form with one or two more bound waters, which may last only among outer ones. The lowest of those was then taken, by that method and the potential's vibrations, or by DFT's own where those were in doubt. It's used in every method. The model with no outer waters uses the form from which that cluster was begun, which needn't be its own lowest. Except under its clusters, a species is described below as it is with no outer waters.", "outer_waters": "The learned potential searched about 250 arrangements of the outer waters on that form, and B3LYP-D4 relaxed the whole of the likeliest cluster in which the solute keeps its protons and ligands. Its vibrations are from one-sided differences of DFT's forces, less the potential's estimate of their anharmonic error. A solute X has the chemical potential of X(H₂O)₁₂, less that of (H₂O)₁₂ at a twelfth of the liquid's concentration. One minimum so stands for the liquid's many arrangements. Bound waters may come off as it relaxes, which leaves more than 12 outer ones, and those further ones are subtracted at water's own chemical potential. The solute's conformation isn't searched again among the waters, so it may keep an inner hydrogen bond that they would really open. A free ligand, or an ion with only water's ligands, usually has the mean of two or three independent searches. Any CCSD(T) value with outer waters is ωB97M-V's, plus what CCSD(T) changes in the reaction without them, in which each proton is for this counted as H₃O⁺ less H₂O. There is none if a species has another form among the waters.", "free_energies": "All methods share the terms for nuclear motion: a rigid rotor with B3LYP-D4's unscaled harmonic vibrations, from differences of its forces, with Grimme's free-rotor entropy for modes under about 100 cm⁻¹. Small imaginary wavenumbers, which waters' nearly free turns often give, count as real. The terms include the spin's multiplicity and the symmetry number, which for a complex and its clusters is that of its donors on the nearest ideal polyhedron, halved if it's chiral and its ligand isn't. A linear complex has the whole molecule's, if that is larger. Other forms, conformers and orbital degeneracy aren't counted. Solutes are at 1 mol/L, and water is the pure liquid.", "stand_ins": "So it searched again, with a closed-shell element standing in for the centre, for the forms and outer waters of [MoCl₃(OH)₂(H₂O)]⁻, and for the forms and outer waters of [MoCl₃(OH)(H₂O)₂]⁻. DFT relaxed both results with the real element, and the second was taken if it was clearly lower or a new form.", "energies": "Final energies are single points by PySCF, in the def2-TZVPD basis with density fitting, in SMD's continuum of water at 25 °C, with SMD18's radii for Br and I and at least 2 Å for each metal. Elements past Kr have def2's scalar-relativistic core potentials, and there is no other relativity, no spin–orbit coupling and no counterpoise correction. The second continuum is C-PCM, with 1.2 times the van der Waals radii (1.32 Å for H, and at least 2.4 Å for metals) and no surface tensions. The values in a vacuum are on the same structures. There most ions with two or more negative charges don't bind their last electrons, which only the basis holds in. ωB97M-V was repeated in def2-QZVPPD, as a check of the basis. Psi4 repeated ωB97M-V as a second code, with PCMSolver's IEF-PCM on the same spheres, in the median of five tilings. It began from PySCF's orbitals in a small basis, and took from PySCF SMD's surface tensions and any core potentials' integrals. Open shells are unrestricted. Several fillings of the centre's open shell were tried where its levels lie close.", "water": "With outer waters, a water molecule's chemical potential is the step from (H₂O)₁₂ to (H₂O)₁₃, by the means of about 16 searches of each. Without them, it's that of one molecule in the continuum, at 55.34 mol/L.", "electrons": "The electron is at the standard hydrogen electrode, with H₂ gas at 1 bar calculated in the same method.", "properties": "Charges, spins and Wiberg's bond orders are of ωB97M-V's orbitals in SMD, in intrinsic atomic orbitals that are built on the free atoms' Hartree–Fock orbitals. The frontier levels are that calculation's too, where the lowest empty one is often a diffuse state, and the dipole is about the centre of mass.", "tests": "Of 464 species that were searched again with twice the starts, 13 came out over 14 kJ/mol lower with outer waters, which is 2.5 powers of ten in a constant, and 13 as much higher. The largest fall was 25 kJ/mol. Of 925 searches of outer waters on ions that had several, 1 ended over 25 kJ/mol above their middle one, or the lower of two. Such a stray is left out, but wouldn't be noticed in a complex with a ligand, which nearly always has only one. In 189 reactions with no outer waters, ωB97M-V/def2-QZVPPD was 2.9 kJ/mol from the main method on average (4.2% of their free energies' mean size). In 189 reactions with no outer waters, ωB97M-V by Psi4 was 0.9 kJ/mol from the main method on average (1.3% of their free energies' mean size).", "runs": "The runs below include those on rival forms, whose warnings needn't apply to the forms that are used."}, "results": [{"model": "with 12 outer waters", "equation": "[MoCl₃(OH)₂(H₂O)]⁻ + H⁺ + e⁻ ⇌ [MoCl₃(OH)(H₂O)₂]⁻", "known_error": "Against 76 potentials that were measured, or follow from measured constants, ωB97M-V's values with 12 outer waters were 0.20 V off on average (34% of their mean size), with a mean error of +0.12. The other methods' average misses were: PBE0-D3(BJ) 0.19, r²SCAN-D4 0.31, CCSD(T) 0.08 (on 12). Between like-charged cases that differ only in the ion or the ligand, the 104 changes were off by 35% of their measured mean size, and 96% of the 83 of 0.2 V or more had the right sign. Within one oxidation state, the 46 changes were off by 14% of their measured mean size, and 100% of the 35 of 0.2 V or more had the right sign. The check of ωB97M-V, whose marks were 0.3 V, 50% and 85%, was passed. For the 6 with this case's charges, the mean error was +0.17, with a standard deviation of 0.39. For the 6 with this ligand, the mean error was +0.02, with a standard deviation of 0.19. Too few have this ion to give an error for those.", "scatter": "Independent searches of one solute's outer waters scatter by about 6 kJ/mol, which here is a standard deviation of about 0.08 in the value.", "standard potential against the hydrogen electrode, in V": {"ωB97M-V": 0.37, "PBE0-D3(BJ)": 0.29, "r²SCAN-D4": 0.02}, "agreement": "The 3 methods agree in sign, and span 0.35, or 95% of ωB97M-V's value. They share the structures and the model of the water, whose errors aren't in that spread."}, {"model": "with no outer waters", "equation": "[MoCl₃(OH)₂(H₂O)]⁻ + H⁺ + e⁻ ⇌ [MoCl₃(OH)(H₂O)₂]⁻", "known_error": "Against 76 potentials that were measured, or follow from measured constants, ωB97M-V's values with no outer waters were 0.47 V off on average (83% of their mean size), with a mean error of +0.43. The other methods' average misses were: PBE0-D3(BJ) 0.36, r²SCAN-D4 0.27, LC-ωPBE-D3(BJ) 0.44, CCSD(T) 0.29 (on 12). Between like-charged cases that differ only in the ion or the ligand, the 104 changes were off by 29% of their measured mean size, and 99% of the 83 of 0.2 V or more had the right sign. Within one oxidation state, the 46 changes were off by 18% of their measured mean size, and 100% of the 35 of 0.2 V or more had the right sign. The check of ωB97M-V, whose marks were 0.3 V, 50% and 85%, was missed. For the 6 with this case's charges, the mean error was +0.29, with a standard deviation of 0.45. For the 6 with this ligand, the mean error was +0.51, with a standard deviation of 0.38. Too few have this ion to give an error for those.", "standard potential against the hydrogen electrode, in V": {"ωB97M-V": 0.07, "PBE0-D3(BJ)": -0.07, "r²SCAN-D4": -0.34, "LC-ωPBE-D3(BJ)": 0.12}, "agreement": "The 4 methods differ in sign, and span 0.46. They share the structures and the model of the water, whose errors aren't in that spread.", "in_another_continuum": {"ωB97M-V in C-PCM": 0.05}, "repeats": {"ωB97M-V": 0.072, "ωB97M-V/def2-QZVPPD": 0.027, "ωB97M-V by Psi4": 0.067}}], "change_per_unit_of_pH_V": -0.059, "free_energy's_parts_kJ_per_mol, with H₂ as the reductant": {"ωB97M-V energy in a vacuum": 50.5, "ωB97M-V SMD solvation": -78.0, "B3LYP-D4 nuclear motion, with spin and symmetry": 20.5, "total with no outer waters": -6.9, "ωB97M-V change to the model with outer waters": -28.3, "total with 12 outer waters": -35.3}, "species": [{"species": "[MoCl₃(OH)₂(H₂O)]⁻", "spin": "triplet", "spins_tried": ["triplet", "singlet"], "ωB97M-V_⟨S²⟩": 2.012, "coordination_number": 6, "shape": "octahedral", "opposite_each_other": ["Cl and Cl", "Cl and OH", "H₂O and OH"], "bonds_to_the_centre": [{"donor": "Cl", "B3LYP-D4_lengths_Å": [2.434, 2.446, 2.457], "ωB97M-V_bond_orders": [0.59, 0.55, 0.52]}, {"donor": "OH", "B3LYP-D4_lengths_Å": [1.904, 1.929], "ωB97M-V_bond_orders": [0.92, 0.83]}, {"donor": "H₂O", "B3LYP-D4_lengths_Å": [2.304], "ωB97M-V_bond_orders": [0.23]}], "ωB97M-V_charges_e": {"Mo": 1.44, "Cl, on average": -0.59, "OH, on average": -0.4, "H₂O": 0.14}, "ωB97M-V_spin_on_the_centre": 1.88, "most_positive_proton": {"on": "O", "ωB97M-V_charge_e": 0.434, "B3LYP-D4_bond_length_Å": 0.972}, "ωB97M-V_levels_eV": {"highest filled": -8.509, "lowest empty": -0.253}, "ωB97M-V_dipole_D": 5.64, "ωB97M-V_SMD_solvation_energy_kJ_per_mol": -251.8, "B3LYP-D4_zero_point_energy_kJ_per_mol": 143.9, "symmetry_number": 1, "searched": {"relaxations by the learned potential": 704, "constitutions ranked by DFT": 29, "forms that DFT began to relax": 32}, "other_forms": [{"form": "[MoOCl₃(H₂O)₂]⁻", "spin": "singlet", "shape": "octahedral", "donors": {"Cl": 3, "O": 1, "H₂O": 2}, "free_energy_above_it_with_no_outer_waters_kJ_per_mol": {"ωB97M-V": 5.5, "PBE0-D3(BJ)": 28.1, "r²SCAN-D4": 43.1, "LC-ωPBE-D3(BJ)": 24.6}}, {"form": "[MoOCl₃(H₂O)]⁻", "spin": "singlet", "shape": "square pyramidal", "donors": {"Cl": 3, "H₂O": 1, "O": 1}, "free_energy_above_it_with_no_outer_waters_kJ_per_mol": {"ωB97M-V": 8.2, "PBE0-D3(BJ)": 22.5, "r²SCAN-D4": 42.2, "LC-ωPBE-D3(BJ)": 24.4}}], "B3LYP-D4_harmonic_wavenumbers_cm⁻¹": "100 110 116 138 147 163 186 193 218 236 260 267 281 311 417 463 474 586 634 642 770 790 1565 3716 3726 3736 3815", "B3LYP-D4_atoms_Å": "Mo 0.000 0.000 0.000; Cl 0.521 -2.313 -0.602; Cl 1.550 -0.056 1.876; Cl -0.586 2.335 0.492; O -0.577 0.315 -1.813; O 1.978 0.671 -0.972; O -1.566 -0.582 0.912; H -0.871 1.228 -1.975; H 2.080 0.395 -1.898; H 2.790 0.394 -0.516; H -2.092 0.130 1.317", "forms_compared_with_outer_waters": {"about": "Each is from its own search, and as DFT left it. Their free energies are by ωB97M-V and the learned potential's vibrations, and are unsure by about 10 kJ/mol. ", "forms": [{"form": "[MoCl₃(OH)₂(H₂O)]⁻", "spin": "triplet", "shape": "octahedral", "donors": {"Cl": 3, "OH": 2, "H₂O": 1}, "free_energy_kJ_per_mol": 0}, {"form": "[MoOCl₃(H₂O)₂]⁻", "spin": "singlet", "shape": "octahedral", "donors": {"Cl": 3, "O": 1, "H₂O": 2}, "free_energy_kJ_per_mol": 8}]}, "its_clusters_with_outer_waters": [{"hydrogen_bonds_given_to_the_outer_waters": 3, "hydrogen_bonds_taken_from_them": 7, "ωB97M-V_charge_on_them_e": -0.11, "B3LYP-D4_bonds_to_the_centre_Å": {"Cl": [2.448, 2.455, 2.466], "OH": [1.917, 1.928], "H₂O": [2.211]}, "ωB97M-V_chemical_potential_less_that_with_no_outer_waters_kJ_per_mol": -8.7}], "the_first_cluster's_B3LYP-D4_atoms_Å": "Mo 0.000 0.000 0.000; Cl 0.169 -2.422 -0.434; Cl 1.713 -0.174 1.740; Cl -0.233 2.407 0.421; O -0.881 0.169 -1.707; O 1.801 0.364 -1.229; O -1.470 -0.322 1.188; H -0.955 1.080 -2.106; H 1.700 0.254 -2.222; H 2.681 -0.067 -1.017; H -1.890 0.458 1.589; O 2.835 2.925 -1.112; H 2.223 3.490 -0.614; H 2.392 2.044 -1.120; O 4.126 -1.369 -3.539; H 4.308 -0.993 -2.653; H 3.937 -2.317 -3.343; O 3.548 -3.959 -2.701; H 3.494 -3.758 -1.738; H 4.291 -4.575 -2.788; O 4.407 1.588 0.906; H 3.992 2.175 0.238; H 3.642 1.229 1.392; O 3.276 -3.096 -0.063; H 3.466 -3.649 0.710; H 2.317 -2.894 -0.012; O 4.228 -0.623 -0.816; H 4.061 -1.473 -0.351; H 4.509 0.043 -0.150; O -0.954 2.674 -2.758; H -0.875 3.093 -1.884; H -0.050 2.769 -3.154; O -0.525 -1.390 -3.928; H -0.728 -0.895 -3.097; H -1.165 -1.060 -4.577; O -1.803 -2.808 2.353; H -1.235 -3.320 1.758; H -1.741 -1.896 1.986; O 1.605 2.804 -3.777; H 1.731 1.836 -3.900; H 2.109 3.006 -2.963; O 1.814 0.038 -3.863; H 1.036 -0.542 -4.045; H 2.624 -0.534 -3.867; O -3.449 -0.956 -1.751; H -2.548 -0.567 -1.712; H -3.384 -1.634 -2.441"}, {"species": "[MoCl₃(OH)(H₂O)₂]⁻", "spin": "quartet", "spins_tried": ["quartet"], "ωB97M-V_⟨S²⟩": 3.763, "coordination_number": 6, "shape": "octahedral", "opposite_each_other": ["Cl and Cl", "Cl and H₂O", "H₂O and OH"], "bonds_to_the_centre": [{"donor": "Cl", "B3LYP-D4_lengths_Å": [2.447, 2.467, 2.474], "ωB97M-V_bond_orders": [0.58, 0.51, 0.51]}, {"donor": "OH", "B3LYP-D4_lengths_Å": [2.03], "ωB97M-V_bond_orders": [0.65]}, {"donor": "H₂O", "B3LYP-D4_lengths_Å": [2.241, 2.268], "ωB97M-V_bond_orders": [0.26, 0.24]}], "ωB97M-V_charges_e": {"Mo": 1.21, "Cl, on average": -0.64, "H₂O, on average": 0.15, "OH": -0.59}, "ωB97M-V_spin_on_the_centre": 2.81, "most_positive_proton": {"on": "O", "ωB97M-V_charge_e": 0.433, "B3LYP-D4_bond_length_Å": 0.972}, "ωB97M-V_levels_eV": {"highest filled": -7.563, "lowest empty": 0.572}, "ωB97M-V_dipole_D": 14.35, "ωB97M-V_SMD_solvation_energy_kJ_per_mol": -329.7, "B3LYP-D4_zero_point_energy_kJ_per_mol": 169.5, "symmetry_number": 1, "searched": {"relaxations by the learned potential": 352, "constitutions ranked by DFT": 13, "forms that DFT began to relax": 19}, "B3LYP-D4_harmonic_wavenumbers_cm⁻¹": "59 71 106 109 111 123 134 143 147 154 182 204 252 275 278 313 326 433 454 514 597 616 737 1571 1582 3727 3731 3784 3802 3807", "B3LYP-D4_atoms_Å": "Mo 0.000 0.000 0.000; Cl -0.047 -1.896 -1.546; Cl -2.441 0.015 0.355; Cl 2.469 0.116 0.124; O 0.032 1.673 1.490; O 0.156 -1.429 1.755; O -0.102 1.406 -1.461; H -0.514 -1.326 2.451; H 0.796 1.689 2.092; H -0.949 1.388 -1.932; H -0.755 1.725 2.059; H 1.014 -1.411 2.212", "its_clusters_with_outer_waters": [{"hydrogen_bonds_given_to_the_outer_waters": 5, "hydrogen_bonds_taken_from_them": 6, "ωB97M-V_charge_on_them_e": -0.06, "B3LYP-D4_bonds_to_the_centre_Å": {"Cl": [2.471, 2.486, 2.508], "OH": [2.055], "H₂O": [2.164, 2.212]}, "ωB97M-V_chemical_potential_less_that_with_no_outer_waters_kJ_per_mol": -37.1}], "the_first_cluster's_B3LYP-D4_atoms_Å": "Mo 0.000 0.000 0.000; Cl 0.134 -2.255 -1.002; Cl -2.502 -0.141 0.106; Cl 2.475 0.237 0.018; O -0.036 1.947 0.944; O -0.003 -0.832 2.050; O -0.122 0.918 -1.834; H -0.456 -0.248 2.714; H 0.437 2.723 0.529; H -0.514 0.344 -2.511; H -0.910 2.262 1.288; H 0.887 -1.057 2.423; O -2.651 2.051 -4.465; H -1.800 1.709 -4.853; H -3.147 2.448 -5.196; O -2.535 2.512 1.836; H -2.853 1.731 1.340; H -2.704 3.277 1.224; O 1.577 2.113 -3.503; H 1.359 3.057 -3.370; H 1.042 1.656 -2.795; O -2.851 4.416 -0.075; H -2.425 3.928 -0.827; H -2.295 5.199 0.063; O -1.653 3.069 -2.101; H -1.102 2.249 -1.917; H -2.126 2.851 -2.935; O -3.400 -0.214 -3.020; H -3.235 0.637 -3.485; H -3.148 -0.058 -2.088; O 0.502 4.595 -2.580; H -0.377 4.137 -2.479; H 0.310 5.496 -2.879; O 2.568 -1.394 2.722; H 2.916 -0.884 3.470; H 2.829 -0.883 1.926; O -1.332 0.777 3.795; H -0.729 1.215 4.416; H -1.718 1.504 3.267; O -1.061 -1.393 -3.907; H -1.944 -1.071 -3.603; H -0.645 -1.761 -3.101; O -0.295 0.951 -5.262; H -0.442 0.091 -4.807; H 0.399 1.401 -4.725; O 1.316 4.018 -0.038; H 1.049 4.316 -0.943; H 1.185 4.790 0.533"}], "run_times": ["a search by a learned potential (OrbMol-v2, with a cheap continuum), with single points and forces by B3LYP-D4 in C-PCM water in PySCF, 3 runs (11 to 15 atoms): 180 to 621 s each on 8 vCPUs (AMD EPYC).", "relaxation of the likeliest forms by B3LYP-D4 in C-PCM water, in PySCF, 6 runs (11 to 15 atoms): 224 to 996 s each on 8 vCPUs (AMD EPYC, Intel Xeon).", "a search by a learned potential (OrbMol-v2, with a cheap continuum and a closed-shell stand-in for the centre), with single points and forces by B3LYP-D4 in C-PCM water in PySCF, 3 runs (11 to 12 atoms): 137 to 244 s each on 8 vCPUs (AMD EPYC).", "a search by a learned potential (OrbMol-v2, with a cheap continuum), with single points by B3LYP-D4 in C-PCM water in PySCF (3 atoms): 18 s on 8 vCPUs (AMD EPYC).", "relaxation of the likeliest forms by B3LYP-D4 in C-PCM water, in PySCF (3 atoms): 17 s on 4 vCPUs (AMD EPYC).", "vibrations by B3LYP-D4 in C-PCM water, in PySCF, 3 runs (2 to 8 atoms): 5 to 177 s each on 4 vCPUs (AMD EPYC).", "def2-TZVPD single points in PySCF, in four functionals in SMD water, and in ωB97M-V also in C-PCM and a vacuum, 17 runs (2 to 12 atoms): 5 to 394 s each on 4 vCPUs (AMD EPYC, Intel Xeon).", "vibrations by B3LYP-D4 in C-PCM water, in PySCF, 3 runs (11 to 12 atoms): 133 to 205 s each on 16 vCPUs (AMD EPYC).", "a search of outer waters by a learned potential (OrbMol-v2, with a cheap continuum), 3 runs (47 to 48 atoms): 505 to 997 s each on 32 vCPUs (AMD EPYC, Intel Xeon).", "relaxation with outer waters by B3LYP-D4 in C-PCM water, in PySCF, 6 runs (47 to 48 atoms): 1,075 to 1,902 s each on 16 vCPUs (AMD EPYC).", "a search of outer waters by a learned potential (OrbMol-v2, with a cheap continuum), with a closed-shell stand-in for the centre, 3 runs (47 to 48 atoms): 1,072 to 1,774 s each on 32 vCPUs (AMD EPYC).", "def2-TZVPD single points in PySCF, in three functionals in SMD water, 3 runs (47 to 48 atoms): 1,204 to 1,847 s each on 16 vCPUs (AMD EPYC).", "vibrations with outer waters by B3LYP-D4 in C-PCM water, in PySCF, 6 runs (47 to 48 atoms): 1,564 to 1,914 s each on 32 vCPUs (AMD EPYC, Intel Xeon).", "relaxation by B3LYP-D4 in C-PCM water, in PySCF (2 atoms): 17 s on 4 vCPUs (AMD EPYC).", "ωB97M-V/def2-QZVPPD single point in SMD water, in PySCF, 4 runs (2 to 12 atoms): 5 to 229 s each on 4 vCPUs (AMD EPYC)."]}